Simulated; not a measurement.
{"material": "amorphous Hf₅₇Ta₄₃ oxide", "family": "amorphous high-κ oxides", "design": {"base": "Hf", "second": "Ta", "second_percent": 43, "third": null, "third_percent": 0, "fourth": null, "fourth_percent": 0, "nitrogen": 0}, "nominal_atomic_percent": {"Hf": 17.73, "O": 68.9, "Ta": 13.37}, "method": "One cell of this glass, which learned potentials quenched from the melt and DFT then relaxed. One cell's values scatter about the glass's. Springs kept the hot anions from pairing. So fast a quench leaves more disorder than a real glass has, and the composition may really crystallise or unmix. VASP then calculated the cells in r²SCAN+rVV10 at one k-point, without spin. A cell counts as relaxed if no force is over 0.15 eV/Å. A learned potential proposes how the ions follow a strain or a field, and directions in which it slides are pinned. That can leave one cell's modulus a fifth too high. The moduli are Voigt's averages, an upper bound. Neighbours are counted within 1.32 times the cation's usual distance to its three nearest anions, and their means are over the cations. The mean bond length averages each kind of bond's median. The formation energy is from the elements' crystals and molecules, whose runs had their own cutoff and k-meshes, with no correction. The electrons' responses are plain r²SCAN's. The spectrum is of independent electrons on a finer mesh, with the empty bands raised by HSE06's shift. Tauc's line is fitted where α is 30,000 to 200,000 per cm, and no gap is given where it ends well below the cells' lowest transitions. The index is at 633 nm, from ε∞ in a finite field, with that spectrum's dispersion.", "check_against_measurements": {"summary": "Against measurements on dense films and bulk glasses of oxides and oxynitrides, this method's mean error, and its root-mean-square error in a change, were: density 1% low and 5% (45 cases); Young's modulus 18% low and 21% (29 cases); index 1% high and 3% (34 cases); dielectric constant κ 3% low and 37% (76 cases); Tauc gap 13% low and 23% (31 cases, and 1 with no value). Over amorphous materials of all sorts, they were 1% high and 2% for 50 bond lengths, and 1% high and 13% for 53 coordination numbers. No formation energy or thermal conductivity was compared.", "properties": {"density": {"bar": "met", "least_change_taken_as_resolved": "12%"}, "Young's modulus": {"bar": "missed, with an error in a change of 21% (23% among films), against a bar of 11% and 64% for predicting no change", "least_change_taken_as_resolved": "26%"}, "refractive index": {"bar": "missed, with an error in a change of 4.1% among films, against a bar of 3.5% and 19% for predicting no change", "least_change_taken_as_resolved": "7%"}, "dielectric constant κ": {"bar": "missed, with an error in a change of 37% (45% among films), against a bar of 15% and 90% for predicting no change", "least_change_taken_as_resolved": "57%"}, "Tauc gap": {"bar": "missed, with an error in a change of 23%, against a bar of 9% and 39% for predicting no change", "least_change_taken_as_resolved": "26%"}, "mean bond length": {"bar": "missed, with an error in a change of 2.7% among films, against a bar of 2% and 22% for predicting no change", "least_change_taken_as_resolved": "4%"}, "mean coordination number": {"bar": "missed, with an error in a change of 13% (15% among films), against a bar of 10% and 69% for predicting no change", "least_change_taken_as_resolved": "17%"}}}, "atoms_in_the_cell": {"Hf": 18, "O": 71, "Ta": 14}, "density_g_per_cm3": 8.41, "youngs_modulus_gpa": 124.734, "mean_coordination": 6.031, "mean_bond_length_angstrom": 2.051, "formation_energy_ev_per_atom": -3.388, "bulk_modulus_gpa": 96.704, "shear_modulus_gpa": 48.534, "failures": [], "structure_from_the_learned_potential": {"cubic_cell_side_angstrom": 11.126, "positions_angstrom": {"Hf": [[1.73, 9.232, 5.768], [0.211, 2.641, 8.87], [0.952, 10.611, 10.913], [3.545, 8.896, 3.025], [8.633, 11.084, 10.145], [1.34, 6.275, 4.329], [9.389, 4.495, 3.245], [5.722, 6.235, 8.55], [0.549, 5.827, 7.752], [4.11, 3.85, 3.233], [1.675, 2.917, 5.989], [9.453, 7.585, 5.002], [7.463, 7.956, 11.002], [5.29, 3.991, 6.292], [3.101, 4.446, 9.583], [0.302, 7.784, 1.313], [7.23, 1.701, 3.661], [1.531, 4.255, 1.24]], "O": [[4.837, 0.638, 0.14], [8.91, 4.088, 5.129], [0.211, 5.804, 0.732], [4.988, 5.281, 2.07], [7.087, 5.054, 7.353], [9.376, 7.338, 0.585], [4.032, 2.748, 10.005], [4.406, 4.643, 7.979], [5.916, 2.409, 7.768], [5.602, 7.623, 10.241], [8.582, 2.747, 7.523], [6.316, 2.388, 5.376], [0.125, 2.236, 6.954], [10.996, 9.807, 1.501], [4.579, 10.555, 2.699], [7.052, 1.255, 10.038], [6.465, 10.8, 6.52], [1.719, 7.663, 2.759], [10.203, 4.441, 8.457], [8.124, 9.686, 0.68], [5.82, 4.651, 4.268], [9.231, 8.644, 3.253], [10.451, 10.327, 9.956], [1.689, 4.017, 8.032], [4.92, 7.542, 3.843], [5.304, 2.113, 2.816], [5.018, 5.295, 10.201], [8.522, 2.721, 2.513], [9.835, 6.203, 6.611], [2.99, 5.411, 0.411], [10.51, 6.125, 3.668], [7.446, 10.943, 3.132], [3.967, 7.304, 8.192], [9.313, 4.075, 0.126], [2.341, 0.008, 1.531], [9.916, 1.852, 10.121], [10.603, 6.713, 9.266], [7.88, 6.267, 9.851], [8.448, 1.195, 5.207], [2.654, 7.141, 5.66], [10.22, 0.297, 3.359], [1.222, 10.808, 6.792], [2.302, 4.915, 3.139], [0.36, 1.309, 1.13], [7.892, 5.427, 2.482], [6.155, 8.17, 7.304], [5.124, 6.143, 6.206], [2.005, 6.244, 9.231], [4.509, 0.134, 8.561], [8.873, 0.753, 0.989], [7.701, 9.268, 9.363], [0.949, 4.889, 5.776], [3.032, 2.718, 1.834], [6.394, 7.242, 1.507], [3.166, 9.316, 7.373], [3.618, 3.602, 5.201], [2.943, 1.754, 7.073], [3.788, 8.04, 1.172], [0.293, 8.014, 5.096], [1.277, 3.561, 10.513], [1.04, 7.985, 7.633], [3.75, 9.313, 5.063], [1.418, 1.827, 4.167], [2.483, 9.982, 9.643], [10.912, 3.559, 2.192], [8.853, 8.935, 6.352], [1.728, 10.133, 3.856], [7.575, 6.868, 4.696], [1.438, 1.012, 9.344], [8.418, 0.131, 8.009], [1.267, 8.383, 10.845]], "Ta": [[7.469, 1.396, 6.747], [4.692, 6.526, 0.598], [9.667, 5.83, 10.549], [5.325, 1.548, 9.422], [6.407, 6.27, 3.374], [8.835, 4.529, 6.953], [4.406, 7.854, 6.238], [2.325, 8.143, 8.951], [9.842, 2.369, 0.899], [2.599, 0.168, 8.018], [7.508, 9.549, 7.438], [0.906, 0.496, 2.977], [8.991, 10.243, 2.345], [4.073, 0.941, 1.715]]}}, "structure_relaxed_by_dft": {"cubic_cell_side_angstrom": 11.076, "positions_angstrom": {"Hf": [[1.717, 9.197, 5.77], [0.2, 2.623, 8.833], [0.96, 10.563, 10.862], [3.491, 8.922, 3.002], [8.597, 11.01, 10.107], [1.332, 6.254, 4.299], [9.326, 4.468, 3.214], [5.705, 6.201, 8.495], [0.56, 5.822, 7.725], [4.087, 3.816, 3.21], [1.685, 2.929, 5.979], [9.412, 7.533, 4.988], [7.395, 7.927, 10.953], [5.267, 3.949, 6.263], [3.089, 4.419, 9.542], [0.274, 7.741, 1.298], [7.168, 1.691, 3.638], [1.508, 4.223, 1.243]], "O": [[4.86, 0.539, 0.12], [8.849, 4.073, 5.097], [0.184, 5.766, 0.727], [4.932, 5.282, 2.083], [7.05, 5.01, 7.31], [9.303, 7.306, 0.562], [4.039, 2.729, 10.039], [4.385, 4.589, 7.949], [5.929, 2.402, 7.757], [5.534, 7.614, 10.185], [8.568, 2.726, 7.504], [6.215, 2.308, 5.35], [0.112, 2.246, 6.913], [10.924, 9.761, 1.485], [4.578, 10.556, 2.741], [7.064, 1.308, 10.061], [6.464, 10.73, 6.429], [1.699, 7.636, 2.735], [10.163, 4.444, 8.472], [8.061, 9.635, 0.685], [5.813, 4.584, 4.237], [9.203, 8.571, 3.234], [10.407, 10.267, 9.896], [1.687, 3.999, 7.991], [4.888, 7.535, 3.862], [5.289, 2.123, 2.739], [4.979, 5.284, 10.153], [8.447, 2.708, 2.472], [9.807, 6.169, 6.592], [2.964, 5.383, 0.422], [10.463, 6.085, 3.634], [7.417, 10.89, 3.132], [3.952, 7.25, 8.116], [9.242, 4.049, 0.124], [2.344, 11.016, 1.521], [9.86, 1.824, 10.06], [10.554, 6.73, 9.216], [7.805, 6.238, 9.77], [8.429, 1.262, 5.169], [2.637, 7.112, 5.65], [10.172, 0.311, 3.357], [1.241, 10.803, 6.773], [2.28, 4.883, 3.11], [0.377, 1.287, 1.105], [7.842, 5.412, 2.44], [6.142, 8.111, 7.248], [5.107, 6.077, 6.166], [2.011, 6.218, 9.2], [4.556, 0.134, 8.519], [8.861, 0.714, 0.989], [7.659, 9.213, 9.322], [0.943, 4.882, 5.757], [2.979, 2.668, 1.826], [6.337, 7.222, 1.514], [3.183, 9.293, 7.354], [3.593, 3.593, 5.164], [2.982, 1.79, 7.075], [3.753, 8.056, 1.158], [0.297, 7.967, 5.078], [1.272, 3.529, 10.462], [1.051, 7.977, 7.609], [3.702, 9.296, 5.037], [1.419, 1.838, 4.168], [2.511, 9.957, 9.615], [10.852, 3.513, 2.185], [8.858, 8.907, 6.321], [1.698, 10.091, 3.839], [7.537, 6.817, 4.698], [1.441, 1.014, 9.314], [8.355, 0.136, 7.988], [1.266, 8.346, 10.792]], "Ta": [[7.431, 1.39, 6.713], [4.636, 6.521, 0.593], [9.598, 5.803, 10.463], [5.338, 1.549, 9.424], [6.363, 6.236, 3.363], [8.806, 4.501, 6.931], [4.403, 7.807, 6.16], [2.353, 8.117, 8.921], [9.785, 2.354, 0.885], [2.632, 0.184, 7.994], [7.488, 9.492, 7.393], [0.902, 0.517, 2.96], [8.963, 10.181, 2.336], [4.062, 0.928, 1.672]]}}, "run_times": ["melt and quench on the learned potential PET-MAD-S 1.6, 6 runs (96 to 103 atoms): 4,277 to 9,391 s each on 4 vCPUs (AMD EPYC, Intel Xeon).", "r²SCAN+rVV10 relaxation in VASP, 6 runs (96 to 103 atoms): 281 to 1,161 s each on 16 vCPUs (AMD EPYC, Intel Xeon).", "r²SCAN response to a field in VASP, 4 runs (96 to 103 atoms): 1,291 to 2,095 s each on 16 vCPUs (AMD EPYC, Intel Xeon).", "r²SCAN+rVV10 force constants in VASP, 4 runs (96 to 103 atoms): 570 to 940 s each on 16 vCPUs (AMD EPYC, Intel Xeon).", "r²SCAN+rVV10 elastic constants in VASP, 6 runs (96 to 103 atoms): 937 to 2,119 s each on 16 vCPUs (AMD EPYC, Intel Xeon).", "HSE06 levels in VASP, 4 runs (96 to 103 atoms): 231 to 431 s each on 16 vCPUs (AMD EPYC, Intel Xeon).", "r²SCAN optical spectrum in VASP, 4 runs (96 to 103 atoms): 669 to 1,282 s each on 16 vCPUs (AMD EPYC, Intel Xeon)."]}